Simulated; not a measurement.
{"formula": "Pd5In", "space_group": "Cmmm", "property": "optical response and colour of a metal", "method": {"name": "r²SCAN", "program": "dft", "known_error": "In our tests on 21 metals, its reflectance near 633 nm missed the measured one by 4 percentage points in the median, but by 19 to 28 in copper, TiN and AuAl₂, and in an earlier test by 38 in VN."}, "notes": ["The spectrum is that of independent particles, without local fields or spin–orbit coupling. The free electrons' damping isn't calculated, but taken as 0.1 eV. The transitions between bands are smeared by 0.1 eV, and their lifetimes, which would smooth peaks and dips, are left out.", "A reflectance is a flat surface's at normal incidence, and the colour is that of its mirror reflection in daylight. They and ε are means over polarisations. The film is free-standing and has that mean ε, and the sunlight is AM1.5G. The sphere is far smaller than the wavelength, and a value for a range is a mean over photon energy.", "The lowest plasmon is taken as the first energy at which ε₁ rises through zero with an ε₂ under 2, or under 5 if that zero is sharp."], "structure": {"cell": {"a": 3.951, "b": 11.768, "c": 4.022}, "sites": [["Pd", "2a", 0, 0, 0], ["Pd", "4i", 0, 0.332, 0], ["Pd", "4j", 0, 0.1676, 0.5], ["In", "2c", 0.5, 0, 0.5]], "relaxed_in": "r²SCAN", "starting_structure": "a calculated one from the Alexandria database"}, "values": {"unscreened_plasma_energy_of_free_electrons_eV": 5.17, "least_unscreened_plasma_energy_over_polarisations_eV": 4.62, "polarisation_of_plasmon_and_onset": "along a", "lowest_plasmon_eV": null, "interband_onset_eV": null, "reflectance_percent": {"450 nm": 57, "550 nm": 62, "633 nm": 66, "650 nm": 66}, "permittivity_at_633_nm": {"ε1": -10, "ε2": 17}, "interband_ε2": {"0.5 eV": 76, "0.75 eV": 52, "1 eV": 44, "1.25 eV": 35, "1.5 eV": 26, "2 eV": 17, "3 eV": 10, "5 eV": 5.6}, "plasmonic_quality_−ε1/ε2_at_633_nm": 0.59, "colour_CIELAB": {"L*": 83, "a*": 1, "b*": 5, "C*": 5}, "sunlight_absorbed_by_an_opaque_piece_percent": 32, "daylight_through_a_10_nm_film_percent": 27, "width_of_hyperbolic_range_eV": 0.0, "absorption_of_a_small_sphere_in_water_um2_per_um3": {"400 to 700 nm": 19, "700 to 1350 nm": 3.9}, "mean_interband_ε2_from_800_to_2500_nm": 44}, "ground_state": {"method": "r²SCAN", "program": "dft", "energy_above_hull_meV_per_atom": 3, "magnetic_order": "none"}, "notes_on_the_results": {"notes": ["The free electrons' plasma energy is 5.17 eV (6.0 along a, 4.8 along b and 4.6 along c). The plasmon is given for light polarised along a, where the crystal conducts best. That polarisation's ε₁ first rises through zero at 7.11 eV, but with an ε₂ of 2.9 that is too damped to count as a plasmon. With such a loss a zero counts only if its width is under a fifth of its energy, and this one's width is more than that energy. That polarisation has no plasmon up to 24 eV.", "For light polarised along a, the ε₂ of the transitions between bands is already over 1 at 0.3 eV, the lowest energy that is looked at, so no onset is given.", "At 633 nm, depending on the polarisation, it reflects 65% along a, 64% along b and 67% along c, a contrast of 3 points.", "The absorption of a small sphere of it in water has no strong, clear peak between 0.5 and 5 eV, but rises to 83 μm² per μm³ by 5 eV. The sphere's plasmon needs ε₁ near −3.5 and a small ε₂.", "From 6.89 eV to 7.11 eV, ε₁ is negative for one polarisation and positive for another. But to count as hyperbolic it has to be larger in size than ε₂ in both, and no such range is 0.05 eV wide. Within that stretch it comes nearest at 6.99 eV, where ε is −0.09 + 2.9i along a, 0.07 + 3.1i along b and 0.09 + 2.9i along c."]}, "run_times": {"this_property": ["r²SCAN single point with independent-particle optics (6 atoms, 648 k-points, 324-point k-mesh for the optics, 107 bands, k·p interpolation between the k-points): 71 s on 4 vCPUs (AMD EPYC)."]}}